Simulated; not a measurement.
{"formula": "CsAgPaS3", "space_group": "Cmcm", "property": "electric field gradients and quadrupole couplings", "method": {"name": "r²SCAN+rVV10", "program": "dft", "known_error": "In our tests on 74 crystals, none a known magnet or with a U, 83 quadrupole couplings lay typically 10% from the measured ones, but small ones can be far off, and in four salts with nearly degenerate d orbitals Fe's Mössbauer splittings were mostly 1.6 to 3 times too large."}, "notes": ["The gradients are for atoms at rest. Vzz is the tensor's principal value of largest size. A coupling is the size of eQVzz/h, for the isotope's tabulated quadrupole moment Q (Stone, IAEA, INDC(NDS)-0833, 2021). A site's number counts its element's sites in the structure's order.", "Spin–orbit coupling is left out, which can move the gradients at and beside Pa. In our tests it moved some heavy elements' by next to nothing, and Bi's in Bi₂Se₃ by over half.", "The gradients are those of the magnetic state, whose order, uneven filling of the orbitals or slight distortion can give a site a gradient or an asymmetry that the structure's symmetry forbids. Where it makes a site's atoms differ, the largest is given. An NQR line leaves out the hyperfine field of that order, which would split it.", "The remaining notes are on the crystal's structure and ground state.", "Few compounds of Pa have been made, so a missing competing phase is likelier than usual.", "A partly filled 5f shell has several states in r²SCAN, and a calculation can end in one that is up to 0.1 eV per atom above the lowest, with another gap and another ranking of the magnetic orders.", "r²SCAN puts the filled 5f levels of protactinium too high and the empty ones too low, so the real gap may be much wider than r²SCAN's.", "With spin–orbit coupling a gap in r²SCAN+rVV10 is usually too narrow, so it needn't be nearer the real one than the gap without.", "r²SCAN+rVV10 can choose the wrong magnetic order, or give one to a crystal that really has none."], "caution": "Some of these results are doubtful; see the notes after them.", "values": {"sites": {"Cs": {"Vzz_1e21_V_per_m2": 6.98, "asymmetry": 0.1, "isotope": "133Cs", "quadrupole_coupling_size_MHz": 0.579, "highest_NQR_line_MHz": 0.124}, "Ag": {"Vzz_1e21_V_per_m2": -3.99, "asymmetry": 0.44}, "Pa": {"Vzz_1e21_V_per_m2": null}, "S1": {"Vzz_1e21_V_per_m2": -3.42, "asymmetry": 0.92, "Vzz_axis": "along c", "isotope": "33S", "quadrupole_coupling_size_MHz": 5.74, "highest_NQR_line_MHz": 3.25}, "S2": {"Vzz_1e21_V_per_m2": 5.4, "asymmetry": 0.08, "Vzz_axis": "towards a neighbouring Ag", "isotope": "33S", "quadrupole_coupling_size_MHz": 9.06, "highest_NQR_line_MHz": 4.54}}}, "structure": {"cell": {"a": 4.154, "b": 15.062, "c": 10.615}, "sites": [["Cs", "4c", 0, 0.2591, 0.25], ["Ag", "4c", 0, 0.5447, 0.25], ["Pa", "4a", 0, 0, 0], ["S", "4c", 0, 0.9451, 0.25], ["S", "8f", 0, 0.3814, 0.5398]], "relaxed_in": "r²SCAN+rVV10", "starting_structure": "a calculated one from the Open Quantum Materials Database"}, "ground_state": {"method": "r²SCAN+rVV10", "program": "dft", "energy_above_hull_meV_per_atom": 53, "magnetic_order": "antiferromagnetic"}, "notes_on_the_results": {"notes": ["In 10²¹ V/m², Vzz comes out as −13.9 (asymmetry 0.82) at Pa. That isn't given as a value, since the f shell may be partly filled, and this calculation can't be relied on for which of its orbitals are filled.", "By Löwdin's projections, S1's p orbital along the axis of Vzz holds 1.54 electrons, and the two across it 1.56 each on average; S2's p orbital along the axis of Vzz holds 1.51 electrons, and the two across it 1.56 each on average. These counts move charge from anions to cations, so they compare only between sites with like neighbours, and to about 0.03 electron. In our tests an imbalance of under 0.2 electron followed the gradient poorly.", "Where the asymmetry is near 1, Vzz's sign and axis say little.", "The remaining notes are on the crystal's structure and ground state.", "The ground state's moments on protactinium are the spins alone, without the orbital moments that spin–orbit coupling brings. The real moments on protactinium, and their order, may be quite different, or they may vanish."]}, "run_times": {"this_property": ["r²SCAN+rVV10 single point with electric field gradients (24 atoms, 60 k-points, spin-polarised): 2.1 min on 16 vCPUs (Intel Xeon).", "r²SCAN+rVV10 single point (24 atoms, 60 k-points, spin-polarised): 2.3 min on 16 vCPUs (Intel Xeon).", "Together these used 71 vCPU-minutes."]}}